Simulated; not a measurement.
{"formula": "Bi2Ge2O7", "space_group": "C2/m", "property": "refractive index and optical absorption", "method": {"name": "r²SCAN by independent particles, moved to HSE06's gap, without excitons, local fields, phonons or spin–orbit coupling", "program": "dft", "known_error": "In our tests on 54 crystals with direct gaps over 1.2 eV, it missed the refractive index measured below the gap by 3% on average, while Abbe numbers were about a quarter too high, and absorption near the edge was often only half the measured."}, "notes": ["If p, d or f levels of Bi form a band edge, spin–orbit coupling mixes them, which can brighten a weak or forbidden transition, though not one that parity forbids, and can shrink the spread between polarisations.", "The onsets share the error of HSE06's gap. In our tests on 56 compounds of Tl, Pb or Bi, HSE06 without spin–orbit coupling missed the measured gap by 0.5 eV on average, and was usually too wide.", "Coordinates of k are in the reciprocal axes of the conventional cell.", "The remaining notes are on the crystal's structure and ground state.", "With spin–orbit coupling a gap in r²SCAN is usually too narrow, so it needn't be nearer the real one than the gap without."], "caution": "Some of these results are doubtful; see the notes after them.", "values": {"refractive_index_at_long_wavelengths": 2.05, "electronic_permittivity": 4.2, "refractive_index_at_589_nm": 2.11, "refractive_index_at_589_nm_by_polarisation": {"nearly perpendicular to the ab plane": 2.06, "along b": 2.1, "at 3° from a": 2.17}, "birefringence_at_long_wavelengths": 0.097, "birefringence_at_589_nm": 0.108, "abbe_number": 24, "onset_of_direct_absorption_at_1_per_μm_eV": 4.24, "onset_above_band_gap_eV": 1.09, "onset_of_direct_absorption_at_10_per_μm_eV": 4.64, "direct_absorption_at_589_nm_per_μm": 0, "efficiency_of_an_ideal_solar_cell_0.5_μm_thick_by_direct_absorption_percent": 0.4}, "structure": {"cell": {"a": 7.323, "b": 9.107, "c": 4.934, "beta": 99.46}, "sites": [["Bi", "4g", 0, 0.2993, 0], ["Ge", "4i", 0.2295, 0, 0.4333], ["O", "2c", 0, 0, 0.5], ["O", "4i", 0.3816, 0, 0.7512], ["O", "8j", 0.2614, 0.1588, 0.2493]], "relaxed_in": "r²SCAN", "starting_structure": "a calculated one, made by putting other elements into a structure from the Materials Project or the Crystallography Open Database and relaxing it with the learned potential PET-OMat"}, "ground_state": {"method": "r²SCAN", "program": "dft", "energy_above_hull_meV_per_atom": 48, "magnetic_order": "none"}, "notes_on_the_results": {"notes": ["Every transition is moved up by 0.73 eV, which makes the least direct gap 3.16 eV, as in HSE06. That is also its band gap.", "The transition across r²SCAN's least direct gap, at the zone-boundary point k = (0, 0, 0.5), is forbidden or nearly so: its Kane energy 2|p|²/m is under 0.01 eV. The first transition at that point whose mean Kane energy is 1 eV or more lies 1.24 eV higher.", "Direct absorption that is under 1 per μm, but can still matter in a thick piece, begins at the least direct gap of 3.16 eV.", "Some polarisation reaches 1 per μm at 4.08 eV, and at 4.39 eV all of them do, a spread of 0.31 eV.", "Up to 10 eV, the mean ε₂, smoothed, has a peak of 5.7 at 6.7 eV.", "Sunlight (AM1.5G) offers 1.2 mA/cm² above the band gap of 3.16 eV, of which a film 500 nm thick on a mirror, with no reflection at its front, absorbs 0.1. With only the radiative loss of a perfect absorber with that gap, a film's efficiency would be 0.4%.", "Spin–orbit coupling, which is left out, narrows the least direct gap by 0.39 eV, and may move the onsets by as much. A solar cell's efficiency could be far from this one.", "The remaining notes are on the crystal's structure and ground state.", "Learned potentials relaxed some other structures of this formula and put them higher, and DFT didn't calculate them, so one may still be lower.", "Without spin–orbit coupling, a wide gap in r²SCAN of an oxide of Bi is typically within about 10% of the measured edge of absorption."]}, "run_times": {"this_property": ["HSE06 single point with band energies (11 atoms, 75 k-points, bands at 3 k-points): 34 s on 16 vCPUs (AMD EPYC).", "r²SCAN single point with independent-particle optics, 2 runs (11 atoms, 120 k-points): 7 s (1 k-point for the optics, 17 empty bands) and 90 s (35 empty bands) on 4 vCPUs (AMD EPYC).", "Together these used 16 vCPU-minutes."]}}